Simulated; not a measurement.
{"formula": "KAuSe", "space_group": "Cmcm", "property": "point defect", "of": {"defect": "Ba on K's site"}, "method": {"name": "r²SCAN+rVV10 supercell at one k-point, searched from several starting structures in PBEsol, corrected for its size, and set against HSE06's band edges", "program": "VASP 6.6.1, with our DFT code for the band edges and the permittivity, and pydefect 0.10.1 for the correction"}, "notes": ["Charges from +1 to −1 were calculated, in a supercell of 48 atoms whose images lie 12.3 Å apart. There, at one mean-value k-point, away from Γ, VASP relaxed eleven defect structures with PBEsol, and then, with r²SCAN+rVV10, the best at each charge that the defect held. A relaxation stops, often at its first step in the second functional, once it is predicted to gain under 4 meV more in the first or 8 meV in the second, and that gain is counted. One that runs out of steps may have up to 50 meV left. The size correction (after Kumagai and Oba) uses a static permittivity of 5.5 to 10.7 by axis.", "The remaining notes are on the crystal's structure and ground state.", "The gap in r²SCAN+rVV10 is typically 20 to 30% too narrow, by our tests.", "With spin–orbit coupling a gap in r²SCAN+rVV10 is usually too narrow, so it needn't be nearer the real one than the gap without."], "caution": "Some of these results are doubtful; see the notes after them.", "values": {"host_band_gap_eV": 2.74, "stable_charges": null, "transition_levels": [{"charges": "+1/0", "above_valence_band_eV": null, "below_conduction_band_eV": null}, {"charges": "0/-1", "above_valence_band_eV": null, "below_conduction_band_eV": null}], "formation_energy_with_fermi_level_at_valence_band_top_eV": {"+1": -0.11, "0": null, "-1": 4.47}, "formation_energy_with_fermi_level_in_mid_gap_eV": null, "growth_for_these_energies": {"favours_the_defect": "most", "chemical_potentials_from_elements_at_0_K_eV": {"Ba": -4.13, "K": -1.75}, "in_equilibrium_with": ["elemental Au", "solid BaSe from the Materials Project"]}, "unpaired_electrons": {"+1": 0, "0": 1, "-1": 0}}, "structure": {"cell": {"a": 6.413, "b": 8.099, "c": 6.593}, "sites": [["K", "4c", 0, 0.3641, 0.25], ["Au", "4a", 0, 0, 0], ["Se", "4c", 0, 0.7785, 0.25]], "relaxed_in": "r²SCAN+rVV10", "starting_structure": "a measured one from the Crystallography Open Database"}, "ground_state": {"method": "r²SCAN+rVV10", "program": "our DFT code", "energy_above_hull_meV_per_atom": 0, "magnetic_order": "none"}, "notes_on_the_results": {"notes": ["Aligned by the mean electrostatic potential, HSE06's valence-band top lies 0.38 eV below r²SCAN+rVV10's, and its conduction-band bottom 0.18 eV above r²SCAN+rVV10's, whose gap is 2.18 eV with the supercell's settings. These values leave out spin–orbit coupling, which narrows the ground state's gap by 0.12 eV. Unless it is said below, a deep level stays put while those edges move, so its depth changes by that edge's shift.", "The charges' crossing (+1/−1) lies 2.29 eV above the valence-band top.", "At a charge of +1, it has 5 Se at 3.29 to 3.41 Å, 6 Au at 3.39 to 3.76 Å and 2 K at 4.09 Å, where K had 5 Se at 3.28 to 3.49 Å, 6 Au at 3.38 to 3.77 Å and 2 K at 3.96 Å. At a charge of −1, it has 6 Au at 3.21 to 3.76 Å, 5 Se at 3.26 to 3.56 Å and 2 K at 4.01 Å, where K had 5 Se at 3.28 to 3.49 Å, 6 Au at 3.38 to 3.77 Å and 2 K at 3.96 Å. At a charge of 0 the defect has the localised electron. 36% of its orbital is on one Au, with 33% in all on two Se and 6% on one Ba nearby. The Au's 2 bonds to Se, of 2.44 Å, lengthen by between 0.21 and 0.31 Å. The angle between those two bonds closes from 179° to 153°.", "The following capture's numbers are only for information, and aren't settled, since the energy of one of its two charges isn't. At a charge of 0 the defect can capture a hole from the valence-band top, which frees 2.06 eV. The atoms then move, by 8.6 amu^½ Å in mass-weighted distance, and give 0.91 eV to phonons, so the emission peaks at 1.15 eV. Of that relaxation, 0.14 eV is the correction for the cell's size, mostly for the ions' polarisation beyond it. The motion and its forces are only those within the cell. By the forces that set off that motion, the phonons' mean energy is 14 meV, and so the Huang–Rhys factor is 63. That makes the band 0.27 eV wide at half its height in the cold, and 0.52 eV at 300 K. The two states' parabolas cross 0.36 eV up, which is the classical barrier to capture without light. Any error in HSE06's gap passes into these energies.", "At a charge of 0 the electron is loosely trapped. In our tests such ones came out up to 1.1 eV deeper than in HSE06, so that charge's energy and levels aren't settled. That charge may be the lowest in mid-gap, so the energy there isn't settled.", "These numbers aren't settled, and are only for information. The charges that came out stable are +1, 0 and −1. With the Fermi level at the valence-band top, the formation energy came out at 1.95 eV at a charge of 0. A localised carrier's energy is from an orbital of the distorted cell without it, and moves with its band edge from r²SCAN to HSE06. Counted from the valence-band top, the runs put the level (+1/0) at 2.06 eV and the level (0/−1) at 2.52 eV. In mid-gap the formation energy came out at 1.26 eV.", "With the Fermi level less than 0.11 eV above the valence-band top its energy is below zero, so it would form until it had pushed the Fermi level back.", "Only the nearest neighbours are listed, so longer bonds may be left out. HSE06 often makes so wide a gap too narrow, by a few tenths of an eV or, in the widest, by over 2 eV, so levels may lie further from one edge or both than is given, and one just inside the true gap may be missed. The edges' error also passes into the formation energies of charged states, and of those with a shallow or localised carrier."], "on_the_method": {"known_error": "Twenty donors' levels were 0.15 eV from measured ones on average, but the seven deeper than 0.1 eV were 0.4 off and the worst 1.4; formation energies were 0.5 eV off for Schottky and Frenkel pairs, nearly all in halides, and a like calculation of neutral oxygen vacancies was 0.8 eV off."}}, "run_times": {"this_property": ["Our DFT code, r²SCAN single point, 2 runs (6 atoms): 7 s (60 k-points) and 9 s (216 k-points) on 4 vCPUs (AMD EPYC).", "Our DFT code, r²SCAN single point with band energies, 3 runs (6 atoms, 60 k-points): from 7 s (bands at 16 k-points) to 11 s (bands at 76 k-points) on 4 vCPUs (AMD EPYC), summing to 26 s.", "Our DFT code, HSE06 single point with band energies (6 atoms, 64 k-points, bands at 3 k-points): 45 s on 16 vCPUs (AMD EPYC).", "Our DFT code, r²SCAN single point with band energies (6 atoms, 180 k-points, bands at 4 k-points): 11 s on 4 vCPUs (AMD EPYC).", "Our DFT code, r²SCAN DFPT Γ-point phonons, permittivity and Born charges with their ground state (6 atoms, 108 k-points, further k-points of its own for the field's response): 31 s on 16 vCPUs (AMD EPYC).", "pydefect, finite-size charge corrections, 16 runs: 2 to 3 s each on 4 vCPUs, summing to 35 s.", "Its runs, timed or not, include those on the perfect crystal, and any on an element, but not those behind its hull of competing phases."]}}